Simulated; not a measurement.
{"formula": "C20H44N4NiO4P2S4", "space_group": "P-1", "property": "Bader charges", "method": {"name": "r²SCAN+rVV10, with Bader's analysis of the density", "program": "our DFT code", "known_error": "In our tests on over 100 crystals, our DFT code's and VASP's mean charges of an element differed by 0.01 e in the median, and by about 0.3 e at most, in perchlorates, where our DFT code's match a calculation with all the electrons."}, "notes": ["Sites are numbered by element in the order of the structure's list, and are given only where an element's atoms differ by 0.05 e or more.", "A Bader charge is not an oxidation state: in a salt it's usually smaller, and in an alloy it also counts how the atoms share the space.", "Our own script averages the atoms' charges, and gives any maximum of the density on a bond between two like atoms of a non-metal or metalloid to those atoms."], "caution": "The crystal's structure or ground state is in some doubt; see the notes after the results.", "structure": {"cell": {"a": 8.687, "b": 9.733, "c": 10.419, "alpha": 102.92, "beta": 107.66, "gamma": 102.82}, "sites": [["N", "2i", 0.2023, 0.007, 0.1425], ["N", "2i", 0.2526, 0.8008, 0.2166], ["H", "2i", 0.0161, 0.8801, 0.5382], ["H", "2i", 0.0372, 0.3614, 0.7732], ["H", "2i", 0.0245, 0.0193, 0.3182], ["H", "2i", 0.0464, 0.825, 0.6926], ["H", "2i", 0.0326, 0.4855, 0.2523], ["H", "2i", 0.1338, 0.6617, 0.385], ["H", "2i", 0.1385, 0.5837, 0.0855], ["H", "2i", 0.1423, 0.4316, 0.4773], ["H", "2i", 0.2005, 0.3721, 0.6286], ["H", "2i", 0.2638, 0.6937, 0.9416], ["H", "2i", 0.2638, 0.6386, 0.768], ["H", "2i", 0.2994, 0.1827, 0.5066], ["H", "2i", 0.2692, 0.0747, 0.899], ["H", "2i", 0.3231, 0.4795, 0.2439], ["H", "2i", 0.3602, 0.87, 0.2995], ["H", "2i", 0.3596, 0.4601, 0.5741], ["H", "2i", 0.3722, 0.5663, 0.8976], ["H", "2i", 0.3437, 0.2609, 0.9037], ["H", "2i", 0.4206, 0.6565, 0.3731], ["H", "2i", 0.4477, 0.6249, 0.2075], ["H", "2i", 0.4485, 0.1323, 0.8536], ["H", "2i", 0.465, 0.8888, 0.9011], ["Ni", "1a", 0, 0, 0], ["C", "2i", 0.0337, 0.13, 0.3786], ["C", "2i", 0.0742, 0.605, 0.2708], ["C", "2i", 0.1643, 0.8625, 0.1328], ["C", "2i", 0.2006, 0.6417, 0.1997], ["C", "2i", 0.2152, 0.2331, 0.4452], ["C", "2i", 0.231, 0.3837, 0.5367], ["C", "2i", 0.3401, 0.6648, 0.88], ["C", "2i", 0.358, 0.5981, 0.2593], ["C", "2i", 0.3833, 0.1663, 0.9239], ["C", "2i", 0.5004, 0.2075, 0.0767], ["P", "2i", 0.3591, 0.1544, 0.2586], ["O", "2i", 0.2769, 0.2603, 0.3343], ["O", "2i", 0.4091, 0.2533, 0.1676], ["S", "2i", 0.025, 0.2324, 0.0086], ["S", "2i", 0.4539, 0.8894, 0.6167]], "relaxed_in": "r²SCAN+rVV10", "starting_structure": "a measured one from the Crystallography Open Database"}, "values": {"mean_charges_e": {"N": -1.49, "H": 0.05, "Ni": 0.74, "C": 0.22, "P": 3.33, "O": -1.36, "S": -0.59}, "charges_of_unlike_sites_e": {"N1": -1.66, "N2": -1.32, "H1": 0.02, "H2": 0.01, "H3": 0.02, "H4": 0.03, "H5": 0.03, "H6": 0.02, "H7": 0.03, "H8": 0.02, "H9": 0.02, "H10": 0.03, "H11": 0.03, "H12": 0.04, "H13": 0.03, "H14": 0.06, "H15": 0.47, "H16": 0.04, "H17": 0.01, "H18": 0.01, "H19": 0.02, "H20": 0.0, "H21": 0.03, "H22": 0.03, "C1": -0.02, "C2": -0.03, "C3": 1.02, "C4": 0.39, "C5": 0.45, "C6": -0.01, "C7": -0.01, "C8": -0.03, "C9": -0.02, "C10": 0.45, "S1": -0.11, "S2": -1.07}, "mean_basin_volumes_Å3": {"N": 13.4, "H": 7.0, "Ni": 13.8, "C": 8.7, "P": 4.6, "O": 13.9, "S": 32.0}}, "ground_state": {"method": "r²SCAN+rVV10", "program": "our DFT code", "energy_above_hull_meV_per_atom": 119, "magnetic_order": "none"}, "notes_on_the_results": {"notes": ["The basins leave out 4% of the cell, where the density is under 0.001 electrons per bohr³.", "The remaining notes are on the crystal's structure and ground state.", "Its volume ends 6% smaller than in the measured structure from which it began. The calculation leaves out thermal and zero-point expansion.", "In our tests on crystals of molecules, so narrow a gap in r²SCAN+rVV10 was typically 40 to 50% narrower than HSE06's."]}, "run_times": {"this_property": ["Our DFT code, r²SCAN+rVV10 single point with Bader charges (79 atoms, 64 k-points): 48 s on 16 vCPUs (AMD EPYC)."]}}